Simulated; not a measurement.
{"formula": "Mn2VSe6", "space_group": "C2/m", "property": "lattice thermal conductivity", "of": {"temperature_K": 600}, "method": {"name": "the phonons' Boltzmann equation with three-phonon, four-phonon and isotope scattering but none by electrons or spins, and wave-like tunnelling between branches, on forces from r²SCAN+rVV10", "program": "The DFT code, phono3py 4.13 and FourPhonon 1.3, with our own scripts for the force constants", "known_error": "In our test on six metals, against the lattice's part in published calculations that have the electrons' scattering, three came within 15% and three were about 2 to 4 times too high, and four carbides and nitrides that we checked for their high values were 4 to 9 times too high."}, "notes": ["The crystal is taken as perfectly ordered, and any mixing of its elements on one kind of site, as in a solid solution, would usually lower the conductivity, and greatly if their masses differ widely.", "The conductivity is a mean over directions, for the perfect lattice as it is at 0 K, whether or not that survives to this temperature.", "The force constants were fitted to the forces in 158 randomly displaced supercells, without the long-range forces of Born charges, which need a gap.", "Across weak bonds the value is the least sure: in three layered crystals, other random supercells moved it by 11 to 24%, and the ratio of the best direction to the worst by up to 37%.", "The forces are those of the ferromagnetic state that was calculated, at 0 K. Heat that the spins carry is left out, and so is their scattering of phonons. That scattering would lower the lattice's part, above all where the spins are disordered.", "The strongest bonds set the cubic forces' share, which says little of a loosely held atom.", "The carriers' medians are weighted by the heat that each mode carries, and that of the free path needn't be the product of the other two. These medians follow whichever modes still carry the heat, so more scattering can raise them.", "The carriers' speed along a direction is only its part that way, and the figures that name no direction are of the mean.", "Branches are counted from the lowest at each wavevector.", "The phonons' mesh has 918 wavevectors, and a listed mode's share of the heat is that of all its equivalent wavevectors together. The modes nearest Γ also stand for the longer waves that the mesh misses, so their shares, and those of the lowest frequencies, depend on the mesh. The four-phonon rates are sampled at random, so the lifetime and share of a mode that is scattered mostly that way can be far off.", "Tunnelling between branches is in the conductivity, and is left out of the shares of the heat and of the medians.", "An element's sites are numbered in the order in which the structure lists them.", "The heat capacity and the diffusivity too are the vibrations' alone.", "The supercells' electrons are smeared by 0.2 eV, which weakens any anomaly that comes from the Fermi surface.", "Wavevectors q are in the reciprocal axes of the conventional cell.", "The remaining notes are on the crystal's structure and ground state.", "Without a U, r²SCAN+rVV10 can turn an insulating sulfide or selenide with moments into a metal, as r²SCAN did GaV₄S₈ in our tests, though most such metals had no gap in HSE06 either.", "r²SCAN+rVV10 can give a metal moments that are too large, or that the real one lacks, and can choose the wrong order."], "caution": "Some of these results are doubtful; see the notes after them.", "values": {"conductivity_W_per_m_K": 2.5, "conductivity_by_axis_W_per_m_K": {"a": 1.6, "b": 3.8, "c": 1.4}, "principal_conductivities_W_per_m_K": [0.57, 3.2, 3.8], "isotopically_pure_conductivity_W_per_m_K": 2.5, "conductivity_in_100_nm_grains_W_per_m_K": 2.0, "conductivity_by_axis_within_one_100_nm_grain_W_per_m_K": {"a": 1.2, "b": 3.1, "c": 1.1}, "frequency_below_which_heat_is_carried_in_100_nm_grains_cm-1": {"50%": 49, "90%": 99}, "percent_of_heat_by_the_lowest_three_branches_in_100_nm_grains": 70, "lattice_thermal_diffusivity_mm2_per_s": 1.3, "isochoric_heat_capacity_MJ_per_m3_K": 1.91, "heat_carriers": {"median_free_path_nm": 17, "median_speed_km_per_s": 2.2, "median_lifetime_ps": 6.8, "percent_of_heat_capacity_that_carries_half_the_heat": 1.7}, "heat_carriers_along_the_best_direction": {"median_speed_km_per_s": 1.9, "median_lifetime_ps": 4.8, "percent_of_heat_capacity_that_carries_half_the_heat": 1.6}, "heat_carriers_along_the_worst_direction": {"median_speed_km_per_s": 1.5, "median_lifetime_ps": 14, "percent_of_heat_capacity_that_carries_half_the_heat": 0.19}, "frequency_below_which_heat_is_carried_cm-1": {"50%": 41, "90%": 91}, "percent_of_heat_by_frequency_cm-1": {"0 to 20": 16, "20 to 40": 32, "40 to 60": 24, "60 to 80": 13, "80 to 100": 7, "100 to 120": 2, "120 to 140": 1, "over 140": 5}, "percent_of_heat_by_branch": {"1": 22, "2": 25, "3": 27, "4": 9, "5": 5, "6": 3, "7 to 27": 8}, "modes_that_carry_the_most_heat": [{"branch": 3, "at": "q = (0, 0, 1/9)", "equivalent_wavevectors": 2, "frequency_cm-1": 17, "speed_km_per_s": 4.0, "lifetime_ps": 40, "percent_of_heat": 2.0}, {"branch": 3, "at": "q = (0, 1/17, 1/9)", "equivalent_wavevectors": 4, "frequency_cm-1": 29, "speed_km_per_s": 3.9, "lifetime_ps": 20, "percent_of_heat": 2.0}, {"branch": 2, "at": "q = (1/3, 0, −1/9)", "equivalent_wavevectors": 2, "frequency_cm-1": 10, "speed_km_per_s": 2.8, "lifetime_ps": 55, "percent_of_heat": 1.9}, {"branch": 3, "at": "q = (1/3, 0, 0)", "equivalent_wavevectors": 2, "frequency_cm-1": 26, "speed_km_per_s": 3.9, "lifetime_ps": 24, "percent_of_heat": 1.8}, {"branch": 3, "at": "q = (1/3, 1/17, −1/9)", "equivalent_wavevectors": 4, "frequency_cm-1": 28, "speed_km_per_s": 3.6, "lifetime_ps": 19, "percent_of_heat": 1.7}, {"branch": 3, "at": "q = (1/3, 1/17, 0)", "equivalent_wavevectors": 4, "frequency_cm-1": 34, "speed_km_per_s": 3.9, "lifetime_ps": 16, "percent_of_heat": 1.7}, {"branch": 3, "at": "q = (0, 1/17, 0)", "equivalent_wavevectors": 2, "frequency_cm-1": 24, "speed_km_per_s": 4.2, "lifetime_ps": 25, "percent_of_heat": 1.6}, {"branch": 2, "at": "q = (0, 0, 1/9)", "equivalent_wavevectors": 2, "frequency_cm-1": 11, "speed_km_per_s": 2.4, "lifetime_ps": 74, "percent_of_heat": 1.3}], "heat_capacity_weighted_anharmonic_linewidth_percent_of_frequency": 4.5, "cubic_forces_at_classical_thermal_displacements_percent_of_harmonic": 29, "four_phonon_percent_of_heat_carrying_phonons_scattering": 17, "tunnelling_percent_of_conductivity": 7}, "structure": {"cell": {"a": 15.68, "b": 3.463, "c": 7.365, "beta": 105.65}, "sites": [["Mn", "4i", 0.3333, 0, 0.6673], ["V", "2a", 0, 0, 0], ["Se", "4i", 0.167, 0, 0.094], ["Se", "4i", 0.1689, 0, 0.5731], ["Se", "4i", 0.4974, 0, 0.752]], "relaxed_in": "r²SCAN+rVV10", "starting_structure": "a calculated one from the Alexandria database"}, "ground_state": {"method": "r²SCAN+rVV10", "program": "dft", "energy_above_hull_meV_per_atom": 17, "magnetic_order": "ferromagnetic"}, "notes_on_the_results": {"notes": ["Its phonons live so long that scattering by electrons, which is left out, may well dominate. So the conductivity may be several times too high, and fall too fast with temperature.", "The direction of the lowest principal value lies 34° from c.", "In r²SCAN+rVV10 the crystal has no gap, or one of under 0.1 eV. Heat that electrons carry, which is most of a good metal's, is left out, and so is their scattering of phonons. In our test, InAs, InSb and black phosphorus, whose calculated gaps are under 0.1 eV, came within 13% of their measured conductivities. Cu, TiC and θ-TaN came within 15% of the lattice's part in published calculations that have that scattering, but W was 4 times as high. Al was about 2 to 3.5 times as high as published even without it. TiN, HfN, TaC and NbC, which were checked for their high values, were 4 to 9 times as high as published lattice parts.", "The conductivity would be 24% higher without four-phonon scattering, and 7% lower in the relaxation-time approximation.", "Our own correction for the longest sound waves, which phono3py's mesh samples poorly, gives 9% of the conductivity.", "The grains' walls are taken to scatter every phonon. The conductivity in grains includes 0.18 W/(m K) of tunnelling, which was calculated again with the walls' scattering added to the modes' widths. The values by axis within one grain include tunnelling.", "Tunnelling isn't calculated again for the mean values without four-phonon scattering and with one isotope of each element, but is held at 0.18 W/(m K).", "By the fitted force constants, the lowest optical mode at Γ is 69 cm⁻¹, with 72% of its kinetic energy on Se (37% on Se3 and 20% on Se2) and 20% on V; and the lowest mode of the waves that double the cell, at q = (1, 0, 1/2), is 15 cm⁻¹, with 75% of its kinetic energy on Se (28% on Se1 and 25% on Se2) and 18% on Mn. Under 40 cm⁻¹ the fit can be off by tens of cm⁻¹, and can hide a weak instability. A mode can be low because its atoms are heavy, so these shares needn't show which atom is held most loosely.", "At 600 K its phonons are strongly damped. Heat then also shifts their frequencies, which is left out, and can change the value by a third or more.", "A separate calculation of its harmonic spectrum, by frozen waves, found no imaginary mode at its own wavevectors."]}, "run_times": {"this_property": ["Drawing of randomly displaced supercells: 1 s on 4 vCPUs (AMD EPYC).", "r²SCAN+rVV10 single point, 162 runs (spin-polarised): from 22 s (27 atoms, 3×3×3 k-mesh) to 3.5 min (45 atoms, 48 k-points) on 16 vCPUs (AMD EPYC), summing to 2.8 h.", "phono3py and FourPhonon, phonon Boltzmann transport with three-phonon scattering and randomly sampled four-phonon processes, after a fit of force constants to given forces (9 atoms, 918 three-phonon q-points): 5.9 min on 16 vCPUs (AMD EPYC).", "Together these used 47 vCPU-hours."]}}